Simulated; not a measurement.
{"formula": "YPtGe", "space_group": "Pnma", "property": "relaxed structure and formation energy", "method": {"name": "r²SCAN", "program": "our DFT code", "known_error": "On alloys and other crystals with few anions or none in our tests, it missed measured formation enthalpies by 0.05 eV per atom and volumes by 1.5% on average. Its competing phases and elements may have used one too. Put on one zero, their energies agreed within 0.13 meV per atom in nine of ten, but about one magnetic run in fifty ended in another state."}, "notes": ["A learned potential took the relaxation's first steps, and DFT finished it. No distortion of lower symmetry was looked for, except any that an order of spins or orbitals brings, so the crystal may be unstable against one.", "The values with spin–orbit coupling rest on a further run, with no atom moved. All the others leave it out. In our tests on six compounds, our DFT code and VASP differed by 0.01 eV per atom on average in the coupling's effect on the formation energy.", "The hull is built from a list of measured and predicted phases of these elements, in the same method. Most of those were relaxed by a learned potential and then loosely by DFT, which in a few left the potential's cell as it was.", "In our tests the cohesive energies of 22 transition metals missed by 0.4 eV per atom on average, and a compound carries its elements' errors in proportion.", "The states at the Fermi level are averaged over about 0.1 eV.", "The formation energy is relative to hcp Y (ferromagnetic in r²SCAN, unlike the real metal; the moments lower it by about 40 meV per atom), fcc Pt and diamond Ge."], "values": {"formation_energy_eV_per_atom": -1.232, "energy_above_hull_meV_per_atom": 0, "cohesive_energy_eV_per_atom": 5.79, "band_gap_eV": 0.0, "states_at_fermi_level_per_eV_per_atom": 0.39, "unenhanced_sommerfeld_coefficient_mJ_per_K2_per_mol_of_atoms": 0.92, "density_g_per_cm3": 10.19, "volume_Å3_per_atom": 19.37, "magnetic_order": "none", "formation_energy_with_spin_orbit_eV_per_atom": -1.221, "band_gap_with_spin_orbit_eV": 0.0, "states_at_fermi_level_with_spin_orbit_per_eV_per_atom": 0.39, "dimensions_of_bonding": 3, "is_polar": false, "nearest_neighbours_Å": {"Pt–Ge": 2.54, "Y–Pt": 3.01}, "neighbours": {"Y": "6 Pt at 3.01 to 3.22 Å, 6 Ge at 3.01 to 3.20 Å and 2 Y at 3.59 Å", "Pt": "4 Ge (2 at 2.54, 1 at 2.59 and 1 at 2.77 Å) and 6 Y at 3.01 to 3.22 Å", "Ge": "4 Pt (2 at 2.54, 1 at 2.59 and 1 at 2.77 Å) and 6 Y at 3.01 to 3.20 Å"}, "shortest_distances_of_other_pairs_Å": {"Ge–Ge": 3.7, "Pt–Pt": 3.82}, "lowest_mixture_of_other_formulas": [{"formula": "Y3Pt2Ge3", "space_group": "Cmcm", "share_of_atoms": 0.667, "formation_energy_eV_per_atom": -1.174, "structure_is_from": "Alexandria"}, {"formula": "YPt2Ge", "space_group": "Pnma", "share_of_atoms": 0.333, "formation_energy_eV_per_atom": -1.101, "structure_is_by_analogy": true}], "energy_above_that_mixture_meV_per_atom": -82}, "structure": {"cell": {"a": 7.041, "b": 4.354, "c": 7.584}, "sites": [["Y", "4c", 0.0029, 0.25, 0.2045], ["Pt", "4c", 0.2961, 0.25, 0.9164], ["Ge", "4c", 0.1898, 0.25, 0.5889]], "relaxed_in": "r²SCAN", "before_relaxation": {"source": "a calculated one from the Materials Project", "space_group": "Pnma", "cell": {"a": 7.034, "b": 4.361, "c": 7.572}, "sites": [["Y", "4c", 0.0029, 0.25, 0.205], ["Pt", "4c", 0.2955, 0.25, 0.9167], ["Ge", "4c", 0.1902, 0.25, 0.5884]]}}, "notes_on_the_results": {"notes": ["Another structure of this formula, one built by analogy with a form of SmPtGe, in space group Pmmn, lies 5 meV per atom below the crystal, which counts as a tie, and has nearly the same volume.", "The relaxed crystal is itself among the listed phases, one from the Materials Project, and the Materials Project or the COD lists a sample in its space group.", "No lower state came from starting with parallel spins."]}, "run_times": {"relaxation_and_ground_state": ["Our DFT code, r²SCAN single point, 4 runs (12 atoms): from 16 s (144 k-points, light settings) to 26 s (144 k-points, spin-polarised, light settings) on 4 vCPUs (AMD EPYC), summing to 82 s.", "Our DFT code, r²SCAN single point (12 atoms, 400 k-points): 8 s on 16 vCPUs (AMD EPYC).", "Our DFT code, r²SCAN relaxation (12 atoms, 168 k-points, 5 steps): 10 s on 16 vCPUs (AMD EPYC).", "Our DFT code, r²SCAN single point with band energies (12 atoms, 192 k-points, bands at 198 k-points): 11 s on 16 vCPUs (AMD EPYC).", "Our DFT code, r²SCAN single point with density of states (12 atoms, 108 k-points, 864-point k-mesh for the density of states): 11 s on 16 vCPUs (AMD EPYC).", "Our DFT code, r²SCAN+SOC single point with density of states (12 atoms, 108 k-points, 864-point k-mesh for the density of states): 44 s on 16 vCPUs (AMD EPYC).", "Together these used 28 vCPU-minutes."]}}